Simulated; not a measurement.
{"material": "amorphous SiO₂/largely crystalline HfO₂ with an oxide layer of Sn, at 10.9×10¹⁴ cations/cm²", "family": "thinner and thicker dipole layers between amorphous silica and largely crystalline hafnia", "design": {"dopant": "Sn", "codopant": null, "share": 50, "cations": 12}, "added_cations_1e14_per_cm2": {"Sn": 10.88}, "method": "Learned potentials made this structure. NEP89 quenched the two films, and PET-MAD relaxed them, and then, with every mass set to 25 u, melted the middle of the stack at 5000 K, held it at 3200 K for 4.5 ps, cooled it to 1400 K in 9 ps and then to 100 K, and relaxed it. r²SCAN at 500 eV (PAW, Γ point, dipole correction) then relaxed it for up to 12 steps, towards 0.12 eV/Å. Atoms tagged 0 stayed where the potentials put them, and those tagged 2 moved as one body. The undoped stacks' and crystalline oxides' values were calculated beforehand in the DFT code, with the same PAW files. A threshold shift is the vacuum step of a blank, which is the same stack with a layer of HfO₂, less this stack's. The blank's layer has as many cations as this one. What HSE06 adds to the blank is taken from a blank with eight. No cell was tested for whether bonds still join the silica to the hafnia.", "check_against_measurements": "At this dose the method failed its check. With La, Al and Y, mean shifts from the blank were 0.37 V off, where predicting no shift gives 0.29, though the three came out in the measured order. From the stack with no layer, which wasn't the check's zero, they were 0.20 V off. The measured values were interpolated or scaled from other doses, and the other elements and quantities are unchecked at this one. No measured shift was compared for Sn.", "limits": "There is no silicon channel, gate metal or fixed charge, and the layer was put at the interface by hand. The potentials have no explicit long-range electrostatics. PET-MAD's energies favour large dipoles more than r²SCAN's do, so it probably exaggerates differences between layers. The slab's free faces can set its gap. The melt's height is fixed by an assumed volume for each oxide, which the added thickness mostly repeats.", "note": "This is one small glass. Its step scatters from glass to glass by 0.6 to 1.2 V, depending on the layer, so only the mean of many is a prediction. A state's shares are as the DFT code divides it among the atoms, and another division would give other shares.", "zero_of_the_shifts": "The blank only adds HfO₂ to HfO₂, which should shift nothing, yet its vacuum step lies 0.41 ± 0.05 V from that of the stack with no layer, for an unknown cause. So the zero of these shifts is unsure by about that much, and those from the blank were mostly more negative than the measured ones.", "threshold_shift_of_all_cells_V": {"mean": 0.073, "standard_error": 0.07, "cells": 122, "mean_from_the_stack_with_no_layer": 0.473}, "r2SCAN": {"vacuum_step_hafnia_less_silica_eV": -2.646, "slab_gap_eV": 2.509, "highest_filled_state_shares": {"O": 0.96, "Si": 0.03, "Hf": 0.0, "Sn": 0.0}, "lowest_empty_state_shares": {"O": 0.59, "Si": 0.01, "Hf": 0.05, "Sn": 0.35}, "threshold_shift_V": 0.663, "largest_force_left_eV_per_angstrom": 0.086, "dopants": {"Sn": {"effective_coordination_number": 5.17, "oxygen_bond_angstrom": 2.039, "share_of_its_oxygens_on_Si": 0.19, "share_of_its_oxygens_on_Hf": 0.55}}, "Si_O_Si_bridges": 44, "oxygens_on_one_Si": 8, "O_O_bonds": 0}, "structure_from_the_learned_potentials": {"cell_angstrom": [10.5, 10.5, 31.0], "elements": "O Si O O O O O O O O O O O Si Si Si O O Si Si O O O O Si Si O Si Si O Si O Si O O O O Si O Si Si O O O Si O O O O O Si O O O O O O O Si O Si O Si O O Si Si Si Si O O O Hf O O Hf Hf O O O O O O O O O O O O Hf O O O Hf O Hf O O O O O O Hf O Hf O O Hf Hf Hf O O Hf O O O Hf Hf O O O O Hf O Hf Hf O Hf O Hf O Hf O O Hf Hf O O O Hf O O O Hf Sn O O Sn O O O O O O O Sn Sn Sn O O O O Sn O Sn Sn O O O O O O O O O Sn O Sn Sn Sn", "tags": "011001110001000011001101111100011001001110000010100101100001111000110011111211222221112122211112112122211122112122221122112121221122211222111212111111111111111111111111111111111111", "positions_angstrom": [[9.02, 7.674, 6.239], [6.006, 8.088, 13.915], [2.603, 7.612, 11.347], [6.569, 7.898, 8.849], [5.704, 0.952, 7.891], [0.09, 0.793, 14.947], [7.118, 8.102, 15.101], [2.45, 1.607, 10.08], [7.184, 9.766, 6.301], [5.627, 4.313, 5.673], [6.888, 3.154, 7.558], [9.936, 5.733, 12.071], [9.786, 10.264, 6.199], [10.114, 6.482, 6.577], [3.222, 9.884, 6.519], [6.782, 3.162, 5.93], [0.284, 8.095, 12.582], [2.445, 7.016, 13.946], [4.653, 4.762, 6.939], [9.652, 3.538, 6.214], [5.568, 6.105, 10.521], [0.379, 7.291, 10.138], [3.261, 10.345, 8.071], [5.693, 2.693, 9.94], [5.322, 5.584, 12.034], [1.848, 7.86, 9.892], [1.844, 9.48, 9.896], [9.954, 7.232, 11.442], [9.175, 4.836, 8.836], [6.327, 1.685, 5.439], [5.993, 0.391, 6.367], [7.228, 9.996, 10.532], [1.913, 8.116, 12.744], [0.166, 2.249, 6.072], [3.303, 5.57, 6.514], [9.615, 4.124, 10.191], [5.41, 5.811, 7.905], [2.508, 6.942, 6.931], [6.059, 1.343, 12.118], [5.399, 2.692, 11.54], [7.803, 8.757, 9.636], [2.224, 7.022, 8.524], [3.272, 8.268, 6.439], [9.987, 6.098, 8.169], [8.67, 9.215, 6.73], [1.891, 0.118, 5.898], [8.549, 7.827, 10.816], [4.352, 3.371, 7.775], [8.422, 0.437, 12.768], [10.084, 5.055, 5.767], [0.534, 0.724, 6.601], [7.606, 1.355, 15.376], [1.067, 7.062, 6.22], [1.316, 3.703, 11.336], [5.988, 4.092, 12.158], [8.748, 9.251, 8.351], [8.274, 3.358, 5.358], [9.363, 3.619, 7.797], [5.638, 2.512, 8.364], [3.82, 2.739, 11.866], [7.028, 0.02, 12.096], [5.895, 6.69, 13.088], [10.257, 4.148, 11.678], [4.597, 10.316, 5.799], [0.81, 0.624, 8.231], [6.348, 6.304, 9.105], [2.273, 2.394, 11.519], [2.874, 5.374, 13.7], [2.168, 0.381, 9.121], [7.698, 5.417, 9.1], [6.223, 9.32, 12.893], [1.634, 1.494, 12.657], [0.229, 7.629, 20.209], [3.47, 1.563, 15.183], [7.253, 8.822, 21.984], [2.018, 0.72, 25.21], [2.123, 10.135, 21.47], [0.32, 6.077, 21.607], [3.768, 7.119, 25.641], [3.767, 9.926, 25.582], [7.266, 9.928, 25.59], [7.269, 1.869, 25.64], [3.768, 4.677, 25.587], [7.769, 4.894, 17.708], [7.205, 3.586, 21.952], [2.059, 8.638, 20.104], [9.008, 4.723, 23.634], [5.637, 3.662, 19.8], [9.017, 7.444, 23.826], [9.017, 0.722, 25.212], [5.516, 9.971, 23.628], [5.549, 6.243, 19.691], [8.997, 8.822, 20.153], [9.047, 10.204, 21.568], [0.287, 8.87, 21.992], [2.018, 5.971, 25.214], [7.218, 6.117, 21.694], [5.502, 10.23, 17.032], [9.007, 9.972, 23.628], [8.938, 1.1, 20.148], [7.266, 4.679, 25.595], [5.517, 4.723, 23.633], [5.519, 0.722, 25.213], [5.574, 1.094, 19.971], [5.519, 4.955, 21.472], [1.956, 3.489, 19.877], [3.768, 1.867, 25.64], [0.269, 3.308, 24.114], [3.879, 2.22, 20.062], [2.024, 4.884, 21.491], [2.015, 4.719, 23.631], [2.641, 0.596, 19.479], [3.77, 8.557, 24.111], [2.019, 2.192, 23.822], [5.518, 7.444, 23.828], [2.015, 9.968, 23.627], [3.823, 7.59, 20.178], [9.015, 4.999, 21.492], [0.266, 9.926, 25.579], [0.269, 7.119, 25.64], [3.829, 8.804, 21.937], [2.362, 9.724, 16.127], [0.268, 8.556, 24.11], [7.516, 7.744, 18.091], [7.268, 3.312, 24.117], [0.112, 2.323, 20.169], [7.269, 7.12, 25.642], [3.769, 3.308, 24.114], [0.274, 3.593, 21.942], [6.077, 8.215, 16.77], [0.27, 1.868, 25.639], [9.017, 5.973, 25.217], [5.52, 2.194, 23.828], [1.883, 6.267, 16.525], [7.294, 7.623, 20.271], [5.519, 5.972, 25.218], [9.018, 2.196, 23.826], [0.267, 4.677, 25.585], [5.287, 6.43, 16.83], [7.271, 2.219, 20.361], [3.805, 3.57, 21.804], [2.018, 7.442, 23.824], [2.109, 6.149, 19.723], [7.268, 8.561, 24.114], [5.522, 10.215, 21.57], [8.959, 3.6, 20.028], [7.22, 0.835, 21.887], [9.116, 6.544, 17.622], [3.722, 5.405, 12.332], [0.108, 7.656, 18.252], [3.768, 4.402, 17.985], [8.952, 6.324, 19.888], [3.807, 4.848, 14.88], [9.548, 6.339, 15.681], [3.757, 0.91, 21.707], [5.752, 4.908, 17.996], [1.931, 0.571, 14.383], [9.052, 3.221, 17.524], [7.455, 2.153, 18.189], [1.411, 4.673, 13.787], [9.547, 3.197, 12.76], [3.783, 6.124, 21.621], [1.856, 4.943, 18.147], [3.842, 8.369, 17.86], [0.347, 4.897, 15.437], [9.106, 1.77, 14.103], [10.351, 4.861, 17.859], [0.015, 2.128, 18.231], [5.525, 8.795, 20.043], [1.671, 3.664, 16.518], [5.654, 3.452, 16.416], [0.509, 0.828, 21.467], [2.46, 9.456, 13.382], [9.463, 3.388, 15.55], [4.697, 8.291, 14.976], [3.004, 7.773, 15.957], [4.124, 1.836, 17.795], [6.234, 1.552, 16.726], [3.464, 10.42, 17.696], [3.619, 3.296, 16.136]]}, "structure_after_r2SCAN": {"cell_angstrom": [10.5, 10.5, 31.0], "elements": "O Si O O O O O O O O O O O Si Si Si O O Si Si O O O O Si Si O Si Si O Si O Si O O O O Si O Si Si O O O Si O O O O O Si O O O O O O O Si O Si O Si O O Si Si Si Si O O O Hf O O Hf Hf O O O O O O O O O O O O Hf O O O Hf O Hf O O O O O O Hf O Hf O O Hf Hf Hf O O Hf O O O Hf Hf O O O O Hf O Hf Hf O Hf O Hf O Hf O O Hf Hf O O O Hf O O O Hf Sn O O Sn O O O O O O O Sn Sn Sn O O O O Sn O Sn Sn O O O O O O O O O Sn O Sn Sn Sn", "tags": "011001110001000011001101111100011001001110000010100101100001111000110011111211222221112122211112112122211122112122221122112121221122211222111212111111111111111111111111111111111111", "positions_angstrom": [[9.02, 7.674, 6.239], [6.146, 8.119, 13.802], [2.586, 7.554, 11.27], [6.569, 7.898, 8.849], [5.704, 0.952, 7.891], [0.176, 0.707, 14.797], [7.268, 8.149, 14.979], [2.507, 1.63, 10.034], [7.184, 9.766, 6.301], [5.627, 4.313, 5.673], [6.888, 3.154, 7.558], [10.034, 5.8, 11.996], [9.786, 10.264, 6.199], [10.114, 6.482, 6.577], [3.222, 9.884, 6.519], [6.782, 3.162, 5.93], [0.316, 8.159, 12.542], [2.524, 7.046, 13.832], [4.653, 4.762, 6.939], [9.652, 3.538, 6.214], [5.616, 6.123, 10.517], [0.325, 7.434, 10.066], [3.261, 10.345, 8.071], [5.726, 2.721, 9.936], [5.42, 5.592, 12.009], [1.835, 7.889, 9.845], [1.879, 9.506, 9.933], [9.958, 7.314, 11.399], [9.175, 4.836, 8.836], [6.327, 1.685, 5.439], [5.993, 0.391, 6.367], [7.195, 10.046, 10.423], [1.945, 8.136, 12.643], [0.166, 2.249, 6.072], [3.303, 5.57, 6.514], [9.601, 4.124, 10.191], [5.41, 5.811, 7.905], [2.508, 6.942, 6.931], [6.093, 1.362, 12.101], [5.438, 2.713, 11.524], [7.788, 8.771, 9.604], [2.224, 7.022, 8.524], [3.272, 8.268, 6.439], [9.987, 6.098, 8.169], [8.67, 9.215, 6.73], [1.891, 0.118, 5.898], [8.519, 7.88, 10.837], [4.352, 3.371, 7.775], [8.549, 0.499, 12.497], [10.084, 5.055, 5.767], [0.534, 0.724, 6.601], [7.642, 1.229, 14.977], [1.067, 7.062, 6.22], [1.38, 3.76, 11.206], [6.052, 4.093, 12.167], [8.748, 9.251, 8.351], [8.274, 3.358, 5.358], [9.363, 3.619, 7.797], [5.638, 2.512, 8.364], [3.856, 2.774, 11.852], [7.09, 0.069, 11.975], [6.018, 6.691, 13.049], [10.343, 4.216, 11.61], [4.597, 10.316, 5.799], [0.81, 0.624, 8.231], [6.348, 6.304, 9.105], [2.32, 2.452, 11.433], [2.981, 5.418, 13.561], [2.168, 0.381, 9.121], [7.698, 5.417, 9.1], [6.349, 9.353, 12.8], [1.64, 1.577, 12.581], [0.497, 7.565, 19.885], [3.607, 1.514, 14.999], [7.513, 8.741, 21.672], [2.302, 0.635, 24.885], [2.384, 10.067, 21.165], [0.588, 6.001, 21.298], [4.051, 7.034, 25.317], [4.051, 9.84, 25.258], [7.55, 9.842, 25.265], [7.553, 1.784, 25.316], [4.052, 4.591, 25.263], [7.98, 4.893, 17.458], [7.494, 3.499, 21.624], [2.328, 8.586, 19.799], [9.291, 4.638, 23.309], [5.882, 3.601, 19.489], [9.3, 7.359, 23.501], [9.3, 0.637, 24.888], [5.8, 9.886, 23.304], [5.81, 6.183, 19.413], [9.257, 8.763, 19.851], [9.319, 10.131, 21.255], [0.559, 8.782, 21.671], [2.302, 5.885, 24.89], [7.49, 6.028, 21.394], [5.657, 10.263, 16.834], [9.29, 9.886, 23.303], [9.216, 1.062, 19.869], [7.549, 4.593, 25.271], [5.8, 4.637, 23.308], [5.802, 0.636, 24.889], [5.819, 1.028, 19.664], [5.785, 4.888, 21.163], [2.225, 3.458, 19.577], [4.051, 1.782, 25.315], [0.552, 3.222, 23.789], [4.13, 2.181, 19.773], [2.292, 4.839, 21.182], [2.299, 4.633, 23.307], [2.806, 0.593, 19.217], [4.053, 8.471, 23.786], [2.302, 2.107, 23.498], [5.802, 7.358, 23.504], [2.299, 9.882, 23.302], [4.084, 7.533, 19.853], [9.289, 4.921, 21.168], [0.549, 9.841, 25.255], [0.552, 7.034, 25.315], [4.119, 8.73, 21.609], [2.47, 9.718, 15.961], [0.552, 8.47, 23.785], [7.751, 7.724, 17.835], [7.551, 3.227, 23.792], [0.424, 2.225, 19.876], [7.553, 7.035, 25.318], [4.052, 3.222, 23.789], [0.528, 3.509, 21.615], [6.229, 8.238, 16.638], [0.553, 1.782, 25.314], [9.3, 5.888, 24.892], [5.804, 2.109, 23.503], [2.074, 6.261, 16.324], [7.568, 7.543, 19.979], [5.802, 5.886, 24.893], [9.302, 2.11, 23.501], [0.55, 4.592, 25.26], [5.476, 6.441, 16.625], [7.522, 2.134, 20.049], [4.08, 3.498, 21.505], [2.301, 7.356, 23.5], [2.349, 6.112, 19.419], [7.551, 8.476, 23.789], [5.78, 10.137, 21.247], [9.236, 3.543, 19.663], [7.472, 0.74, 21.556], [9.333, 6.563, 17.288], [3.812, 5.462, 12.204], [0.318, 7.669, 17.939], [3.994, 4.397, 17.689], [9.227, 6.265, 19.595], [3.959, 4.877, 14.7], [9.726, 6.304, 15.362], [4.027, 0.83, 21.407], [5.976, 4.878, 17.692], [2.023, 0.568, 14.228], [9.282, 3.242, 17.405], [7.692, 2.086, 17.9], [1.552, 4.669, 13.595], [9.683, 3.305, 12.763], [4.043, 6.051, 21.3], [2.082, 4.906, 17.847], [4.045, 8.388, 17.632], [0.437, 4.78, 15.195], [9.252, 1.726, 13.906], [10.573, 4.878, 17.562], [0.285, 2.099, 17.948], [5.802, 8.735, 19.707], [1.86, 3.622, 16.243], [5.858, 3.413, 16.129], [0.768, 0.74, 21.195], [2.565, 9.478, 13.215], [9.568, 3.299, 15.414], [4.832, 8.336, 14.842], [3.142, 7.783, 15.777], [4.275, 1.856, 17.57], [6.456, 1.532, 16.442], [3.631, 10.451, 17.431], [3.814, 3.276, 15.876]]}, "run_times": ["melt and quench of 2 cells with the learned potential PET-MAD, 64 runs (180 atoms): 2,368 to 6,278 s each on 4 vCPUs (AMD EPYC, Intel Xeon).", "r²SCAN relaxation, 126 runs (180 atoms): 95 to 953 s each on 16 vCPUs (AMD EPYC, Intel Xeon).", "HSE06 single point, 4 runs (180 atoms): 495 to 912 s each on 16 vCPUs (AMD EPYC, Intel Xeon)."]}